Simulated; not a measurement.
{"conductor": "Al3Sc (L12)", "boundary": "Σ3 (112)[1-10] symmetric tilt boundary", "disorientation_deg": 60.0, "guest": "Cl in place of Sc", "series": ["The resistance that guests add to the Σ3 (112)[1-10] symmetric tilt boundary of Al3Sc (L12)", "The resistance that Cl adds to conductors' grain boundaries"], "method": "Landauer transmission at zero bias between two semi-infinite perfect crystals, from plane-wave PAW DFT in our DFT code, in r²SCAN, PBEsol and LAK (the meta-GGA of Lebeda, Aschebrock and Kümmel), all on one structure. The junction's potential comes from a slab of 236 atoms, with about 15 Å or more of each crystal, k-points that span 38 Å or more, a Gaussian smearing of 0.1 eV and no search for lower electronic states. Each crystal's potential comes from a bulk run of its own. The plane waves fade out smoothly around 360 eV in r²SCAN, 390 eV in PBEsol and 570 eV in LAK. The conductance per area, G, is averaged over the electrons' energies at 300 K, with the atoms at rest, and is summed over 410 inequivalent k-points in r²SCAN, which the program refined. With G₁ and G₂ the perfect crystals' ballistic conductances, the specific resistance is 1/G − (1/G₁ + 1/G₂)/2, a formula that takes the arriving electrons' directions to be randomised. 1 fΩ m² is 10⁻¹⁵ Ω m². Those sizes and methods are of the cell with 1.22 guests per nm². The clean boundary has the same cutoffs, in its own repeat.", "structure_found_by": "The clean boundary is flat, ordered and at 0 K. 9,263 trials on interatomic potentials, ranked by the learned potential PET-MAD, proposed its forms, at the crystal's own composition. r²SCAN relaxed the best in a periodic bicrystal, whose boundaries are about 13 Å apart, and this is the lowest that ended soundly, or the simplest that ties with it. It was then set between two perfect crystals at r²SCAN's lattice, which were held at the offset of that bicrystal's grains, and r²SCAN relaxed the 19 Å between them again, in a slab with about 7 Å or more of each. At 0.61 guests per nm², a learned potential proposed the guest's sites, r²SCAN relaxed 6 of them, and the lowest sound one was taken. Each denser cell starts from that site in a smaller repeat, with no new search, so it needn't be the lowest form at its coverage, and whether it would form wasn't calculated. Every cell was relaxed as a bicrystal with guests at one of its two boundaries, whose grains could part and slide, and then between perfect crystals as the clean one was. The guests are an ordered array, and not a random one. The dilute guest had no moment over 0.1 μB, so no cell has spin.", "tests": "On 15 ordered grain boundaries in 11 conductors, 25 Å of each crystal in the slab changed the resistance by at most 0.5%. Relaxing a region about 10 Å thicker around each of those boundaries changed its resistance by at most 2%. As a second code, SIESTA with TBtrans repeated 200 of our smaller ordered boundaries in PBEsol, on the same structures and by the same formula. Of those, 95 had a guest, and 183 were drawn at random. It gave no result on 2 more. Our DFT code's whole resistance differed from SIESTA's by a median 1.3%, and by at most 20%. In seven null tests, in which the guest was the host's own atom in a shaken supercell, the resistance came within 1.5% of the clean boundary's, and our margin for a real change is twice that. Without the refined run, what the guests add in the main method moved by a median 0.2% of the clean boundary's resistance, and by at most 3%, in 51 cells of 19 cases. A null test at copper's coherent twin was then 3.6% off, so without that run the margin is 7% at a boundary that reflects under a tenth.", "lab_check": "We found no usable measurement of what a known amount of an impurity adds to a boundary's resistance. On elemental metals' clean boundaries this method missed its lab check, as in earlier studies, since real polycrystals resisted up to several times as much.", "the_dilute_site": {"about": "In r²SCAN, PBEsol and RPBE, on r²SCAN's structures, scaled to each method's lattice, at a fixed length and at 0 K. A negative energy favours the boundary over the guest's lowest such site in the bulk. In 20 tests, twice the area moved such an energy by about 0.04 eV on average (3 to 6% of the mean size), and by 0.2 eV at most. The lab check above isn't of these energies.", "sort": "in place of Sc", "distance_from_the_boundary's_plane_A": 0.74, "segregation_energy_eV": {"r²SCAN": -2.0, "PBEsol": -1.6, "RPBE": -1.53}}, "by_coverage": [{"guests_per_nm2": 0.61, "guests'_spacing_along_their_rows_and_between_those_A": [13.6, 12.1], "doubts": ["Some of these results are doubtful; see the notes after them."], "results": {"r²SCAN": {"specific_resistance_fOhm_m2": 1.84, "conductance_per_fOhm_m2": 0.2765, "perfect_crystal's_ballistic_conductance_per_fOhm_m2": 0.562, "percent_of_channels_reflected": 50.8, "program's_estimate_of_the_k_sum's_error_in_the_conductance_percent": 0.6}, "PBEsol": {"specific_resistance_fOhm_m2": 1.8, "conductance_per_fOhm_m2": 0.2798, "perfect_crystal's_ballistic_conductance_per_fOhm_m2": 0.565, "percent_of_channels_reflected": 50.5, "program's_estimate_of_the_k_sum's_error_in_the_conductance_percent": 0.6}, "LAK": {"specific_resistance_fOhm_m2": 1.85, "conductance_per_fOhm_m2": 0.2756, "perfect_crystal's_ballistic_conductance_per_fOhm_m2": 0.562, "percent_of_channels_reflected": 50.9, "program's_estimate_of_the_k_sum's_error_in_the_conductance_percent": 0.5}}, "clean_boundary's_specific_resistance_fOhm_m2": {"r²SCAN": 1.78, "PBEsol": 1.74, "LAK": 1.77}, "added_resistance_fOhm_m2": {"r²SCAN": 0.06, "PBEsol": 0.07, "LAK": 0.07}, "added_as_percent_of_the_clean": {"r²SCAN": 3, "PBEsol": 4, "LAK": 4}, "agreement": "All 3 methods with a value have it raise the resistance, by 3% to 4%.", "in_r²SCAN": {"guest's_neighbours_within_1.25_times_its_shortest_bonds_A": {"Al": [2.62, 2.62], "Sc": [2.67, 2.82, 2.82]}, "widening_over_the_clean_boundary_A": 0.06, "grains'_slide_from_the_start_A": 0.08, "largest_change_in_a_distance_under_3.5_A_from_the_start_A": 0.03, "guest's_Bader_charge_e": -0.99}, "notes_on_the_results": {"doubts": ["In r²SCAN and PBEsol and LAK this cell or the clean one lacks the second, refined self-consistent run, so their difference is less sure.", "In the transmission's longer slab r²SCAN leaves a force of 0.10 eV/Å on a relaxed atom."]}}, {"guests_per_nm2": 1.22, "guests'_spacing_along_their_rows_and_between_those_A": [7.1, 11.6], "doubts": ["Some of these results are doubtful; see the notes after them."], "results": {"r²SCAN": {"specific_resistance_fOhm_m2": 1.92, "conductance_per_fOhm_m2": 0.2701, "perfect_crystal's_ballistic_conductance_per_fOhm_m2": 0.561, "percent_of_channels_reflected": 51.9, "program's_estimate_of_the_k_sum's_error_in_the_conductance_percent": 0.8}, "PBEsol": {"specific_resistance_fOhm_m2": 1.88, "conductance_per_fOhm_m2": 0.2741, "perfect_crystal's_ballistic_conductance_per_fOhm_m2": 0.564, "percent_of_channels_reflected": 51.4, "program's_estimate_of_the_k_sum's_error_in_the_conductance_percent": 0.8}, "LAK": {"specific_resistance_fOhm_m2": 1.94, "conductance_per_fOhm_m2": 0.2687, "perfect_crystal's_ballistic_conductance_per_fOhm_m2": 0.56, "percent_of_channels_reflected": 52.1, "program's_estimate_of_the_k_sum's_error_in_the_conductance_percent": 0.8}}, "clean_boundary's_specific_resistance_fOhm_m2": {"r²SCAN": 1.78, "PBEsol": 1.74, "LAK": 1.77}, "added_resistance_fOhm_m2": {"r²SCAN": 0.14, "PBEsol": 0.14, "LAK": 0.16}, "added_as_percent_of_the_clean": {"r²SCAN": 8, "PBEsol": 8, "LAK": 9}, "agreement": "All 3 methods with a value have it raise the resistance, by 8% to 9%.", "in_r²SCAN": {"guest's_neighbours_within_1.25_times_its_shortest_bonds_A": {"Al": [2.57, 2.58], "Sc": [2.63, 2.87, 2.88]}, "widening_over_the_clean_boundary_A": 0.13, "grains'_slide_from_the_start_A": 0.32, "largest_change_in_a_distance_under_3.5_A_from_the_start_A": 0.21, "guest's_Bader_charge_e": -1.01}, "notes_on_the_results": {"doubts": ["In r²SCAN and PBEsol and LAK this cell or the clean one lacks the second, refined self-consistent run, so their difference is less sure.", "In the transmission's longer slab r²SCAN leaves a force of 0.11 eV/Å on a relaxed atom."]}}], "the_boundary": {"about": "In r²SCAN, for the clean boundary in the periodic bicrystal. A bond joins unlike atoms within 3.61 Å. An atom is disturbed if its neighbours lie, as a root mean square, over a tenth of the shortest bond from their places in either grain.", "lattice_constants_A": [4.087, 4.087, 4.087], "energy_J_m2": 0.94, "excess_volume_A3_per_A2": 0.29, "repeat's_area_A2": 81.8, "the_boundary's_plane_is": "no mirror or glide plane", "disturbed_atoms_per_nm2": 31.8, "net_bonds_missing_per_nm2": 4.9, "shortest_distances_A": {"bicrystal": {"Al–Al": 2.67, "Al–Sc": 2.76, "Sc–Sc": 3.05}, "bulk": {"Al–Al": 2.89, "Al–Sc": 2.89, "Sc–Sc": 4.09}}}, "structure_at_1.22_guests_per_nm2": {"guest's_place_among_the_atoms_between_counted_from_0": 48, "repeat_in_the_plane_A": [[11.5587, 0.0, 0.0], [0.0, 7.0782, 0.0]], "lower_crystal": {"fills_the_heights_below_A": 3.119, "vectors_A": [[5.7793, 0.0, 0.0], [0.0, 7.0782, 0.0], [-2.8897, 2.3594, 1.6684]], "atoms_A": [["Sc", 5.779, 2.256, 6.038], ["Al", 4.335, 2.256, 8.541], ["Al", 7.224, 2.256, 8.541], ["Al", 5.779, 4.615, 7.707]]}, "atoms_between_A": [["Al", 1.45, 2.26, 3.532], ["Al", 4.33, 2.259, 3.532], ["Al", 7.229, 2.259, 3.532], ["Al", 10.109, 2.26, 3.532], ["Al", 0.0, 6.964, 4.377], ["Al", 5.779, 6.966, 4.375], ["Sc", 8.67, 6.969, 4.366], ["Sc", 2.889, 6.969, 4.366], ["Al", 10.117, 4.619, 5.219], ["Al", 1.442, 4.619, 5.219], ["Al", 4.338, 4.617, 5.219], ["Al", 7.22, 4.617, 5.219], ["Al", 8.671, 2.258, 6.021], ["Al", 2.888, 2.258, 6.02], ["Sc", 5.779, 2.25, 6.027], ["Sc", 0.0, 2.255, 6.024], ["Al", 10.112, 6.962, 6.883], ["Al", 1.447, 6.962, 6.883], ["Al", 4.332, 6.957, 6.881], ["Al", 7.227, 6.957, 6.881], ["Al", 0.0, 4.617, 7.756], ["Al", 5.779, 4.608, 7.754], ["Sc", 2.899, 4.613, 7.764], ["Sc", 8.66, 4.613, 7.765], ["Al", 7.221, 2.232, 8.475], ["Al", 4.337, 2.231, 8.475], ["Al", 1.441, 2.24, 8.481], ["Al", 10.118, 2.24, 8.481], ["Al", 8.665, 6.955, 9.404], ["Al", 2.893, 6.955, 9.404], ["Sc", 5.779, 6.975, 9.395], ["Sc", 0.0, 6.972, 9.404], ["Al", 1.454, 4.686, 10.415], ["Al", 10.104, 4.685, 10.417], ["Al", 7.231, 4.704, 10.506], ["Al", 4.328, 4.704, 10.504], ["Sc", 8.659, 2.294, 10.827], ["Sc", 2.899, 2.294, 10.828], ["Al", 5.779, 2.3, 10.919], ["Al", 0.0, 2.307, 10.943], ["Al", 1.5, 7.051, 11.945], ["Al", 10.06, 7.05, 11.946], ["Al", 4.305, -0.008, 11.983], ["Al", 7.253, -0.007, 11.984], ["Al", 7.174, 2.75, 13.15], ["Al", 4.384, 2.75, 13.151], ["Al", 1.586, 2.436, 13.182], ["Al", 9.971, 2.434, 13.182], ["Cl", 0.008, 4.432, 13.56], ["Al", 5.78, 5.264, 13.733], ["Sc", 8.77, 5.101, 13.796], ["Sc", 2.79, 5.102, 13.798], ["Al", 4.355, 0.433, 14.744], ["Al", 7.207, 0.433, 14.744], ["Al", 10.177, 0.328, 14.783], ["Al", 1.385, 0.331, 14.784], ["Sc", 5.781, 2.848, 15.612], ["Al", 2.886, 2.807, 15.614], ["Al", 8.675, 2.807, 15.614], ["Sc", 0.001, 2.8, 15.627], ["Al", 4.343, 5.199, 16.381], ["Al", 7.218, 5.2, 16.38], ["Al", 10.093, 5.162, 16.481], ["Al", 1.468, 5.163, 16.482], ["Al", 5.781, 0.435, 17.244], ["Al", 0.001, 0.418, 17.27], ["Sc", 2.895, 0.442, 17.294], ["Sc", 8.666, 0.442, 17.293], ["Al", 4.335, 2.807, 18.107], ["Al", 7.226, 2.807, 18.107], ["Al", 10.119, 2.79, 18.129], ["Al", 1.442, 2.79, 18.13], ["Sc", 5.781, 5.16, 18.921], ["Al", 2.895, 5.153, 18.934], ["Al", 8.666, 5.153, 18.934], ["Sc", 0.001, 5.162, 18.962], ["Al", 10.113, 0.436, 19.797], ["Al", 7.221, 0.434, 19.783], ["Al", 4.34, 0.434, 19.784], ["Al", 1.448, 0.436, 19.797], ["Al", 0.001, 2.796, 20.634], ["Al", 5.78, 2.799, 20.62], ["Sc", 2.893, 2.794, 20.616], ["Sc", 8.668, 2.794, 20.616], ["Al", 1.452, 5.157, 21.46], ["Al", 10.109, 5.157, 21.46], ["Al", 7.225, 5.157, 21.455], ["Al", 4.335, 5.157, 21.456], ["Al", 2.892, 0.439, 22.295], ["Al", 8.668, 0.439, 22.295], ["Sc", 5.78, 0.437, 22.289], ["Sc", 0.001, 0.436, 22.291]], "upper_crystal": {"fills_the_heights_above_A": 22.717, "vectors_A": [[-5.7793, 0.0, 0.0], [0.0, -7.0782, 0.0], [2.8897, -2.3594, 1.6684]], "atoms_A": [["Sc", 0.001, 5.162, 18.963], ["Al", 1.445, 5.162, 21.466], ["Al", -1.444, 5.162, 21.466], ["Al", 0.001, 2.803, 20.631]]}}, "run_times": ["r²SCAN relaxation between two leads, in our DFT code (156 atoms): 12 s on one H200.", "r²SCAN relaxation of a bicrystal and its third vector, in our DFT code, 4 runs (120 to 240 atoms): 41 to 144 s each on 32 vCPUs (AMD EPYC, AMD EPYC 9755, Intel Xeon).", "r²SCAN relaxation between two leads, in our DFT code, 2 runs (156 to 312 atoms): 377 to 389 s each on 32 vCPUs (AMD EPYC 9755, Intel Xeon).", "r²SCAN transmission in our DFT code (472 atoms): 506 s on one H100.", "PBEsol transmission in our DFT code (472 atoms): 515 s on one H100.", "LAK transmission in our DFT code (472 atoms): 4,064 s on one H100.", "r²SCAN transmission in our DFT code, 2 runs (236 atoms): 2,921 to 3,003 s each on 32 vCPUs (AMD EPYC, AMD EPYC 9755).", "PBEsol transmission in our DFT code, 2 runs (236 atoms): 1,218 to 3,345 s each on 32 vCPUs (AMD EPYC, Intel Xeon).", "LAK transmission in our DFT code, 2 runs (236 atoms): 2,764 to 3,842 s each on 32 vCPUs (AMD EPYC)."]}